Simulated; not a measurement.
{"formula": "Y3ZrN4", "space_group": "Cmmm", "property": "optical response and colour of a metal", "method": {"name": "r²SCAN", "program": "dft", "known_error": "In our tests on 21 metals, its reflectance near 633 nm missed the measured one by 4 percentage points in the median, but by 19 to 28 in copper, TiN and AuAl₂, and in an earlier test by 38 in VN."}, "notes": ["The spectrum is that of independent particles, without local fields or spin–orbit coupling. The free electrons' damping isn't calculated, but taken as 0.1 eV. The transitions between bands are smeared by 0.1 eV, and their lifetimes, which would smooth peaks and dips, are left out.", "A reflectance is a flat surface's at normal incidence, and the colour is that of its mirror reflection in daylight. They and ε are means over polarisations. The film is free-standing and has that mean ε, and the sunlight is AM1.5G. The sphere is far smaller than the wavelength, and a value for a range is a mean over photon energy. The dip is the lowest clear local minimum from 390 to 750 nm, and its place is only rough.", "The lowest plasmon is taken as the first energy at which ε₁ rises through zero with an ε₂ under 2, or under 5 if that zero is sharp. The strongest peak of energy loss can lie far higher."], "structure": {"cell": {"a": 6.807, "b": 9.591, "c": 3.39}, "sites": [["Y", "2a", 0, 0, 0], ["Y", "4f", 0.25, 0.25, 0.5], ["Zr", "2b", 0.5, 0, 0], ["N", "4h", 0.2637, 0, 0.5], ["N", "4i", 0, 0.2587, 0]], "relaxed_in": "r²SCAN", "starting_structure": "a calculated one from the Alexandria database"}, "values": {"unscreened_plasma_energy_of_free_electrons_eV": 4.8, "least_unscreened_plasma_energy_over_polarisations_eV": 4.68, "polarisation_of_plasmon_and_onset": "none, as they are those of the mean ε", "lowest_plasmon_eV": 1.78, "interband_onset_eV": null, "width_of_clear_window_above_plasmon_eV": 0.74, "reflectance_percent": {"450 nm": 22, "550 nm": 11, "633 nm": 2, "650 nm": 1}, "permittivity_at_633_nm": {"ε1": 1.6, "ε2": 0.48}, "dip_in_reflectance": {"wavelength_nm": 650, "reflectance_percent": 1}, "interband_ε2": {"0.5 eV": 0.21, "0.75 eV": 0.08, "1 eV": 2.4, "1.25 eV": 0.73, "1.5 eV": 0.34, "2 eV": 0.16, "3 eV": 3.9, "5 eV": 3.6}, "colour_CIELAB": {"L*": 39, "a*": -9, "b*": -25, "C*": 27}, "sunlight_absorbed_by_an_opaque_piece_percent": 51, "daylight_through_a_10_nm_film_percent": 92, "width_of_hyperbolic_range_eV": 0.0, "absorption_of_a_small_sphere_in_water_um2_per_um3": {"400 to 700 nm": 4.8, "700 to 1350 nm": 33}, "mean_interband_ε2_from_800_to_2500_nm": 0.75}, "ground_state": {"method": "r²SCAN", "program": "dft", "energy_above_hull_meV_per_atom": 6, "magnetic_order": "none"}, "notes_on_the_results": {"notes": ["The free electrons' plasma energy is 4.80 eV (4.9 along a, 4.7 along b and 4.9 along c). With the transitions between bands, the lowest plasmon lies at 1.78 eV, where the mean ε₁ rises through zero and ε₂, with the free electrons' part, is 0.63. By axis, the lowest plasmons are: 1.77 eV along a, 1.78 eV along b and 1.78 eV along c.", "Up to 8 eV, the mean ε₂ of the transitions between bands has local peaks of 2.3 at 1.0 eV and 5.4 at 3.4 eV. It is already over 1 at 0.3 eV, the lowest energy that is looked at, so no onset is given. But it falls under 1 higher up. Counting only energies below 5 eV, it stays there longest from 1.19 eV, and that stretch ends at 2.51 eV. It stays under 1 from the plasmon up to 2.51 eV, which is a clear window of 0.74 eV.", "Between 0.5 and 5 eV, a small sphere of it in water absorbs with its most prominent peak at 1.49 eV, where its cross-section for each volume is 167 μm² per μm³ and ε is −3.4 + 0.76i for the polarisation that absorbs most. The sphere's plasmon needs ε₁ near −3.5 and a small ε₂."]}, "run_times": {"this_property": ["r²SCAN single point with independent-particle optics (8 atoms, 600 k-points, 55 empty bands): 12 min on 4 vCPUs (AMD EPYC)."]}}